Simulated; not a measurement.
{"formula": "BrCl", "space_group": "Cmcm", "property": "electronic permittivity and Born charges", "method": {"name": "HSE06 perturbation theory, with the ions held, on the structure from r²SCAN+rVV10", "program": "dft", "known_error": "In our tests of HSE06 on 19 crystals without moments, the electronic permittivity was typically 2% from the measured one, and at worst 35% too low."}, "notes": ["The indices and the reflectance, at normal incidence, hold well below the gap and above the vibrations, and the polarisability is by Clausius and Mossotti's relation. A single permittivity is a mean over directions, and the single index and the reflectance follow from the mean electronic permittivity. The principal indices are listed lowest first, and the birefringence is their spread.", "Tensors have x along a and y in the plane of a and b, and a Born tensor is that of the atom at its site's listed position, with a row for each direction of the field.", "The structure's stability wasn't tested in HSE06.", "The remaining notes are on the crystal's structure and ground state.", "The gap of a halide in r²SCAN+rVV10 is typically 25 to 35% too narrow, by our tests."], "structure": {"cell": {"a": 6.391, "b": 4.568, "c": 7.703}, "sites": [["Br", "4a", 0, 0, 0], ["Cl", "4c", 0, 0.3131, 0.25]], "relaxed_in": "r²SCAN+rVV10", "starting_structure": "a calculated one from the Materials Project"}, "values": {"electronic_permittivity": 4.9, "refractive_index": 2.21, "principal_refractive_indices": [1.581, 1.889, 2.941], "birefringence": 1.36, "reflectance_below_the_gap": 0.143, "electronic_polarisability_Å3_per_formula_unit": 7.59, "electronic_permittivity_tensor": [[2.5, 0, 0], [0, 3.57, 0], [0, 0, 8.65]], "born_charges_e": [{"site": "Br", "mean": 1.65, "tensor": [[0.01, 0, 0], [0, 0.64, 1.25], [0, 3.67, 4.31]]}, {"site": "Cl", "mean": -1.65, "tensor": [[-0.01, 0, 0], [0, -0.64, 0], [0, 0, -4.31]]}]}, "ground_state": {"method": "r²SCAN+rVV10", "program": "dft", "energy_above_hull_meV_per_atom": 0, "magnetic_order": "none"}, "notes_on_the_results": {"notes": ["The remaining notes are on the crystal's structure and ground state.", "The crystal's relaxation began in space group Cmc2_1 with 4 atoms in the primitive cell, and ended within 0.03 Å of the higher symmetry of space group Cmcm."]}, "run_times": {"this_property": ["HSE06 single point (4 atoms, 48 k-points): 6 s on 16 vCPUs (AMD EPYC).", "HSE06 DFPT permittivity and Born charges with their ground state (4 atoms, 48 k-points, further k-points of its own for the field's response): 33 s on 16 vCPUs (Intel Xeon).", "Together these used 10 vCPU-minutes."]}}